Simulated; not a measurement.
{"formula": "Sb6O5F8", "space_group": "P1", "property": "Pockels effect", "method": {"name": "r²SCAN perturbation theory for χ⁽²⁾, the Raman tensors and the Born charges, and r²SCAN+rVV10 finite displacements for the vibrations at Γ, in a clamped cell at 0 K and at low optical frequency", "program": "The DFT code, with our own scripts for combining those by Veithen, Gonze and Ghosez's formula", "known_error": "In our tests on ten bulk crystals with gaps over 1.5 eV in r²SCAN, a main entry was typically 16% from the measured one and 0.6 to 1.3 times it, but three or four times off against films of AlN and GaN, and other entries were rougher."}, "notes": ["r is in Voigt's notation, with x along a and y in the plane of a and b. Symmetry gives the entries that aren't listed, and all change sign in the inverted crystal.", "Each largest value is over all polarisations of the light and directions of the field. The field's sense, which isn't given, is the one that makes r positive, and its parts' signs follow that.", "A field E changes the refractive index n by −n³rE/2.", "The electrons' and the ions' parts are given for the six largest entries only.", "The values leave out spin–orbit coupling.", "The remaining notes are on the crystal's structure and ground state.", "The gap in r²SCAN+rVV10 is typically 20 to 30% too narrow, by our tests."], "caution": "The crystal's structure or ground state is in some doubt; see the notes after the results.", "structure": {"cell": {"a": 4.159, "b": 5.947, "c": 13.111, "alpha": 83.32, "beta": 86.01, "gamma": 87.27}, "sites": [["Sb", "1a", 0, 0, 0], ["Sb", "1a", 0.0395, 1.0532, 0.2966], ["Sb", "1a", 0.4581, 0.4065, 0.8203], ["Sb", "1a", 0.5528, 0.3713, 0.142], ["Sb", "1a", 0.5599, 0.5384, 0.4972], ["Sb", "1a", 0.9662, 0.9947, 0.6958], ["O", "1a", 0.0618, 0.2623, 0.1582], ["O", "1a", 0.1014, 0.2141, 0.8782], ["O", "1a", 0.5921, 0.195, 0.722], ["O", "1a", 0.5546, 0.0978, 0.2433], ["O", "1a", 0.6017, 0.1884, 0.0221], ["F", "1a", 0.0708, 0.7775, 0.2305], ["F", "1a", 0.1358, 0.5195, 0.719], ["F", "1a", 0.0448, 0.5969, 0.4645], ["F", "1a", 0.5324, 0.8489, 0.4355], ["F", "1a", 0.6546, 0.8001, 0.6428], ["F", "1a", 0.588, 0.4421, 0.3608], ["F", "1a", 0.745, 0.8418, 0.9067], ["F", "1a", 1.0288, 0.1523, 0.5576]], "relaxed_in": "r²SCAN+rVV10", "starting_structure": "a calculated one from the Alexandria database"}, "values": {"largest_r_pm_per_V": 15.0, "largest_n3r_pm_per_V": 97.3, "largest_n3r_over_the_permittivity_along_the_field_pm_per_V": 5.39, "of_the_largest_r": {"light_polarised": "at θ = 50° from z and φ = 9° from x", "field": "at θ = 72° from z and φ = 3° from x", "electrons_part_pm_per_V": 1.55, "ions_part_pm_per_V": 13.4, "clamped_permittivity_along_the_field": 45.2, "vibrations_that_give_most": [{"frequency_cm-1": 31, "part_pm_per_V": 3.05, "kinetic_energy": "76% on Sb and 22% on F"}, {"frequency_cm-1": 87, "part_pm_per_V": 2.32, "kinetic_energy": "73% on Sb, 16% on F and 11% on O"}]}, "of_the_largest_n3r_over_the_permittivity": {"light_polarised": "at θ = 40° from z and φ = 18° from x", "field": "at θ = 28° from z and φ = 63° from x", "refractive_index": 1.834, "r_pm_per_V": 8.11, "electrons_part_pm_per_V": 1.38, "ions_part_pm_per_V": 6.73, "clamped_permittivity_along_the_field": 9.26, "vibrations_that_give_most": [{"frequency_cm-1": 348, "part_pm_per_V": 1.5, "kinetic_energy": "69% on O, 21% on Sb and 11% on F"}]}, "r_pm_per_V": {"r51": -10.3, "r33": -6.24, "r11": -5.93, "r42": -2.64, "r61": -2.44, "r23": -2.41, "r21": 1.71, "r13": -1.39, "r53": -1.21, "r31": -1.08, "r62": -0.69, "r63": -0.27, "r22": 0.17, "r32": -0.16, "r41": 0.12, "r12": -0.1, "r43": -0.1, "r52": -0.09}, "electrons_parts_pm_per_V": {"r51": -0.58, "r33": -1.05, "r11": -0.89, "r42": -0.59, "r61": 0.12, "r23": -0.61}, "ions_parts_pm_per_V": {"r51": -9.68, "r33": -5.18, "r11": -5.04, "r42": -2.05, "r61": -2.55, "r23": -1.81}, "refractive_indices_for_light_polarised": {"at θ = 83° from z and φ = −90° from x": 1.762, "at θ = 9° from z and φ = 54° from x": 1.796, "at θ = 85° from z and φ = 179° from x": 1.936}}, "ground_state": {"method": "r²SCAN+rVV10", "program": "dft", "energy_above_hull_meV_per_atom": 56, "magnetic_order": "none"}, "notes_on_the_results": {"notes": ["The electrons' response keeps r²SCAN's own gap, which is about 3.6 eV on its k-mesh, though a mesh can miss the band edges. The cell is clamped, as above its acoustic resonances, so the part that a piezoelectric strain adds is left out.", "The product n³r is largest for about the same light and field as r.", "The remaining notes are on the crystal's structure and ground state.", "The crystal's relaxation moved far from the starting structure.", "Started from a learned potential's guess instead, DFT relaxes the crystal into another form, with space group P1 and 16.87 Å³ per atom, which is 11 meV per atom lower.", "Another structure of this formula, one from the Materials Project in space group P2_1/c, lies 21 meV per atom below the crystal."]}, "run_times": {"this_property": ["r²SCAN DFPT Raman tensors and χ⁽²⁾ with their ground state (19 atoms, 24 k-points, 105-point k-mesh for the density and further k-points of its own for the field's response): 8.5 min on 16 vCPUs (Intel Xeon).", "r²SCAN+rVV10 finite-difference Γ-point phonons with their ground state (19 atoms, 32 k-points): 7.7 min on 16 vCPUs (Intel Xeon).", "r²SCAN DFPT permittivity and Born charges with their ground state (19 atoms, 32 k-points, further k-points of its own for the field's response): 23 s on 16 vCPUs (AMD EPYC).", "Together these used 4.4 vCPU-hours."]}}